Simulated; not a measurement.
{"property": "formation energy and charge levels of a defect in a 2D semiconductor or insulator", "host": "monolayer PtSe₂ (1T)", "formula": "PtSe2", "defect": "S on a site of Se beside a vacancy on a site of Se in the same plane of atoms", "symbol": "S_Se–v_Se", "series": ["Atoms on a site of Se, beside a vacancy on a site of Se in the same plane of atoms, in monolayer PtSe₂, with what is put in changing", "Monolayers with S on the site of an anion beside a vacancy on the site of an anion in the same plane of atoms, with the host changing"], "method": "Plane-wave PAW DFT in our DFT code, on a free-standing monolayer that repeats only in its plane, with no symmetry and no vibrations. r²SCAN+rVV10 made 76 rough relaxations in a cell of 36 sites at one k-point, from different sites, remade bonds, random moves and net spins, and from the lowest neutral shapes among 120 relaxations in a learned potential. The search had no starts from the learned potential PET-MAD. In 3,051 other cases its starts gave a neutral form over 0.1 eV (4% of a typical gap) below the other first starts' in 1.0%, and such a form of another defect in 2.4%. That test covered only neutral states. r²SCAN+rVV10 relaxed the lowest few at each charge in the main cell of 75 sites at Γ, and HSE06, which has no dispersion here, relaxed the lowest few of those, and each charge's shape at the next. r²SCAN+rVV10 also tried HSE06's lowest. rev-vdW-DF2 relaxed only r²SCAN+rVV10's lowest, or failing that HSE06's. Each of these three functionals has its own lattice, which is held. Forces were brought under 0.025 eV/Å. The charges from −2 to +2 were tried. The screened hybrid is a single point on HSE06's structure. It is r²SCAN with a share of exact exchange that follows the sheet's calculated screening, from 6% at short range to 100% at long range. Spin–orbit coupling is only in the values that name it, which are single points with any moment along the normal. Each listed charge's lowest state in the main cell was tested by our DFT code's search for lower electronic states. A charged cell is corrected to a lone defect by our own form of the dielectric-slab correction (after Komsa and others, Phys. Rev. X 4, 031044), with r²SCAN+rVV10's static polarisabilities and the far atoms' potentials. The large cell has 192 sites.", "lab_check_and_known_error": "This kind missed its lab check for levels, sites and ionisation energies, and passed it for the type of doping. The levels were measured by tunnelling in Mo and W dichalcogenides on substrates, while these sheets are free, and are themselves uncertain by 0.1 to 0.35 eV. With spin–orbit shifts added, HSE06's one-electron levels missed 21 measured depths by 0.30 eV on average (14% of the gap, against a mark of 10%), mostly by being shallower, and ordered 87% of clearly different pairs rightly. Its charge transition levels missed 12 by 0.29 eV (15%), the screened hybrid's by 0.27 (14%), and both ordered only 55% rightly. HSE06 had the measured type of doping in 24 of 26 cases, and the site, shape or spin in 10 of 14, some of them measured on thicker crystals, and two hosts' ionisation energies missed by 3% on average. Before doubtful measurements were set aside those were 25 of 29, 10 of 15 and, for three hosts, 6%. No formation energy was checked against a measurement. In r²SCAN+rVV10, and mostly in Mo and W dichalcogenides, a cell about twice as large moved formation energies and levels by 0.02 eV on average (under 1% of the mean energy or gap), though a shallow carrier's can move by 0.2. In that functional VASP repeated 49 formation energies to 0.02 eV on average (0.7% of their mean size), and 99 levels to under 0.01 eV (0.3% of the gap). In 59 cases from across this kind, a search with three times the starts found an HSE06 state that was over 0.1 eV lower (4% of a typical gap) at 10 of 195 charges, by up to 0.85 eV, though at none in a Mo or W dichalcogenide.", "definitions": "A defect counts as named while its guests stay near their sites and no other atom leaves its own by most of a bond. Other defects of the same atoms, such as swaps, weren't searched in full. Charge transition levels are thermodynamic, between the lowest shapes and spins found at each charge, and include the weakly screened energy of charging a sheet in vacuum. Of the band gaps, only the screened hybrid's and G₀W₀'s have that energy too, so a level just beyond another method's edge (a negative depth) can be inside a free sheet's gap. The screened hybrid's depths can be a few tenths of an eV too large, as its gap is mostly wider than G₀W₀'s and lacks spin–orbit coupling. A substrate or a dielectric would narrow the gap, and make donors and acceptors shallower. A carrier spreads over the cell if its mean weight on the outer half of the atoms is over 60% of that on all. A charge that is only such a carrier isn't counted, and a method that doesn't hold a charge has no value for its levels. A defect that is positive at mid-gap acts as a donor, and one that is negative as an acceptor, while a neutral one may still be a deep trap. There two charges are given where a level lies within 0.1 eV, and a neutral defect's spread carrier counts as given up. The screening length is 2π times the in-plane polarisability. One-electron levels are Kohn–Sham eigenvalues above that method's valence band, aligned by the far atoms with no charge correction. They're among the ten bands on either side of the last filled one, less those that spread over the cell. Without spin or spin–orbit coupling each holds two electrons. HSE06's solid reservoirs have r²SCAN+rVV10's cells, which are scaled to its own minimum unless they hold layers, chains or molecules. In a limit that is rich in one of the host's elements, the monolayer sets the other's, and no further compound is considered. A method in which the monolayer is unstable against its elements has no such limits. Heights count from the bent sheet, and nearest atoms are in Å from the defect's middle, with z along the normal. Moments are Hirshfeld's. A small v is a vacancy.", "notes": ["HSE06 suits metals poorly, so its formation energies that rest on metallic Pt are less sure, though the levels don't rest on that. In HSE06, r²SCAN+rVV10 and rev-vdW-DF2 that metal has a cohesion of about 4.9, 6.1 and 5.9 eV an atom.", "In HSE06 the level to the charge +2 lies well inside the valence band, and isn't listed.", "In HSE06 the level to the charge -2 lies well inside the conduction band, and isn't listed."], "host_values": {"lattice_constants_Å": {"HSE06": [3.692], "r²SCAN+rVV10": [3.684], "rev-vdW-DF2": [3.719]}, "bonds_in_HSE06_Å": {"Pt–Se": [2.5]}, "band_gap_eV": {"HSE06": 1.98, "screened hybrid": 2.47, "r²SCAN+rVV10": 1.57, "rev-vdW-DF2": 1.3, "r²SCAN+rVV10 with spin–orbit coupling": 1.4, "G₀W₀ from r²SCAN, on HSE06's structure": 2.35}, "valence_band_from_the_vacuum_eV": {"HSE06": -6.13, "screened hybrid": -6.44, "r²SCAN+rVV10": -5.95, "rev-vdW-DF2": -5.86, "r²SCAN+rVV10 with spin–orbit coupling": -5.75}, "static_screening_length_in_r²SCAN+rVV10_Å": 45.9, "formation_energy_eV_per_formula_unit": {"HSE06": -1.55, "r²SCAN+rVV10": -1.06, "rev-vdW-DF2": -0.88}}, "formation_energy_when_neutral_eV": {"caution": "Some of these results are doubtful; see the notes after them.", "from α-S and solid Se (P3_121)": {"HSE06": 2.2, "r²SCAN+rVV10": 2.09, "rev-vdW-DF2": 1.81, "r²SCAN+rVV10 in the large cell": 2.17}, "on the two limits": "They are lower bounds, since a guest's own compounds with the host's elements may form first, which can raise them by several eV.", "Pt-rich, with S from α-S": {"HSE06": 0.65, "r²SCAN+rVV10": 1.03, "rev-vdW-DF2": 0.93}, "Se-rich, with S from α-S": {"HSE06": 2.2, "r²SCAN+rVV10": 2.09, "rev-vdW-DF2": 1.81}, "notes_on_the_results": {"caution": ["The defect overlaps its images, so this value depends on the cell's size. In r²SCAN+rVV10 it moves by +0.15 eV from Γ to the zone's boundary."]}}, "energy_to_part_it_into_its_two_neutral_defects_eV": {"HSE06": -0.02, "r²SCAN+rVV10": -0.02, "rev-vdW-DF2": -0.02}, "charge_with_the_Fermi_level_at_mid_gap": {"HSE06": "0", "screened hybrid": "0", "r²SCAN+rVV10": "0", "rev-vdW-DF2": "0"}, "charges_stable_within_the_gap": {"HSE06": [1, 0, -1], "screened hybrid": [1, 0, -1]}, "charge_transition_levels": [{"transition": "(+1/0)", "from_the_vacuum_eV": {"HSE06": -5.81, "screened hybrid": -5.86, "r²SCAN+rVV10": -5.88, "rev-vdW-DF2": -5.88, "r²SCAN+rVV10 with spin–orbit coupling": -5.85, "r²SCAN+rVV10 in the large cell": -5.88}, "above_the_valence_band_eV": {"HSE06": 0.33, "screened hybrid": 0.58, "r²SCAN+rVV10": 0.07, "rev-vdW-DF2": -0.02, "r²SCAN+rVV10 with spin–orbit coupling": -0.1, "r²SCAN+rVV10 in the large cell": 0.07}, "below_the_conduction_band_eV": {"HSE06": 1.65, "screened hybrid": 1.89, "r²SCAN+rVV10": 1.5, "rev-vdW-DF2": 1.33, "r²SCAN+rVV10 with spin–orbit coupling": 1.5, "r²SCAN+rVV10 in the large cell": 1.5}}, {"transition": "(0/-1)", "from_the_vacuum_eV": {"HSE06": -4.63, "screened hybrid": -4.62, "r²SCAN+rVV10": -4.51, "rev-vdW-DF2": -4.49, "r²SCAN+rVV10 with spin–orbit coupling": -4.5, "r²SCAN+rVV10 in the large cell": -4.49}, "above_the_valence_band_eV": {"HSE06": 1.5, "screened hybrid": 1.83, "r²SCAN+rVV10": 1.44, "rev-vdW-DF2": 1.38, "r²SCAN+rVV10 with spin–orbit coupling": 1.25, "r²SCAN+rVV10 in the large cell": 1.46}, "below_the_conduction_band_eV": {"HSE06": 0.48, "screened hybrid": 0.65, "r²SCAN+rVV10": 0.13, "rev-vdW-DF2": -0.07, "r²SCAN+rVV10 with spin–orbit coupling": 0.14, "r²SCAN+rVV10 in the large cell": 0.11}}], "agreement_of_the_methods": "HSE06, r²SCAN+rVV10 and rev-vdW-DF2 agree on the sign of the formation energy from the elements, and span 0.39 eV, or 18% of the largest. HSE06, screened hybrid, r²SCAN+rVV10 and rev-vdW-DF2 agree on its charge at mid-gap. From the vacuum, the 4 functionals' (+1/0) levels span 0.07 eV, or 4% of HSE06's gap. From the vacuum, the 4 functionals' (0/-1) levels span 0.14 eV, or 7% of HSE06's gap.", "states": [{"charge": 1, "method": "HSE06", "net_spin_μB": 1, "structure": "One S lies 0.18 Å inwards from a site of Se, with 3 Pt at 2.38 (×2) and 2.42 Å. A site of Se is empty, and around it Pt–Pt is 3.64 (×2) and 3.70 Å, against 3.69 Å in the perfect sheet. The two sites are 3.69 Å apart, in one plane of atoms.", "largest_moments_μB": ["Se 0.12", "Se 0.12", "Se 0.12", "Pt 0.10", "Pt 0.10", "Pt 0.10"], "Bader_charges_e": ["S -0.30"], "one_electron_levels_in_the_gap_eV": {"HSE06": ["0.29: up, filled, 65% on Se, 32% on Pt", "1.36: up, empty, 55% on Se, 44% on Pt", "1.39: up, empty, 55% on Se, 44% on Pt", "0.80: down, empty, 60% on Se, 37% on Pt", "1.68: down, empty, 56% on Se, 43% on Pt", "1.72: down, empty, 56% on Se, 43% on Pt"], "r²SCAN+rVV10 with spin–orbit coupling": ["0.04: filled", "0.24: empty", "0.77: empty", "0.93: empty", "0.97: empty", "1.13: empty"]}, "charge_correction_eV": 0.71, "nearest_atoms": ["S 0.91 -1.58 1.07", "Pt -0.87 -0.55 -0.12", "Pt 2.75 -0.56 -0.08", "Pt 0.92 -3.71 -0.07", "Pt -2.74 2.64 -0.08", "Pt 0.90 2.63 -0.11", "Se -0.93 -2.68 -1.36", "Se 0.93 0.53 -1.41", "Se 2.79 -2.69 -1.39", "Se -2.74 0.52 -1.34", "Se -0.92 3.71 -1.36", "Se 2.69 1.55 1.24", "Se -2.69 -1.57 1.25", "Se 0.90 4.71 1.26", "Se -4.53 1.58 1.28", "Se -2.73 4.73 1.27", "Se 2.75 -4.78 1.26", "Se 4.58 -1.61 1.26", "Se -0.90 -4.79 1.28"]}, {"charge": 0, "method": "HSE06", "net_spin_μB": 0, "structure": "One S lies 0.17 Å inwards and 0.06 Å sideways from a site of Se, with 3 Pt at 2.38 (×2) and 2.41 Å. A site of Se is empty, and around it Pt–Pt is 3.58 (×2) and 3.63 Å, against 3.69 Å in the perfect sheet. The two sites are 3.69 Å apart, in one plane of atoms.", "Bader_charges_e": ["S -0.32"], "one_electron_levels_in_the_gap_eV": {"HSE06": ["0.52: filled, 62% on Se, 36% on Pt", "1.63: empty, 55% on Se, 44% on Pt", "1.67: empty, 55% on Se, 44% on Pt"], "r²SCAN+rVV10 with spin–orbit coupling": ["0.24 (×2): filled", "1.02 (×2): empty", "1.18 (×2): empty"]}, "nearest_atoms": ["S 0.91 -1.57 1.06", "Pt 2.74 -0.57 -0.10", "Pt -0.87 -0.53 -0.15", "Pt 0.92 -3.70 -0.07", "Pt -2.70 2.61 -0.10", "Pt 0.87 2.60 -0.13", "Se -0.93 -2.70 -1.39", "Se 0.92 0.52 -1.44", "Se 2.79 -2.70 -1.40", "Se -2.73 0.51 -1.37", "Se -0.92 3.70 -1.40", "Se 2.67 1.54 1.23", "Se 0.88 4.69 1.25", "Se -2.69 -1.56 1.24", "Se -4.51 1.56 1.26", "Se -2.71 4.71 1.25", "Se 2.76 -4.78 1.26", "Se -0.90 -4.77 1.28", "Se 4.58 -1.62 1.24"]}, {"charge": -1, "method": "HSE06", "net_spin_μB": 1, "structure": "One S lies 0.19 Å inwards from a site of Se, with 3 Pt at 2.37 and 2.40 (×2) Å. A site of Se is empty, and around it Pt–Pt is 3.65 (×2) and 3.73 Å, against 3.69 Å in the perfect sheet. The two sites are 3.70 Å apart, in one plane of atoms.", "largest_moments_μB": ["Pt 0.36", "Se 0.35", "Pt 0.35", "Se 0.35", "Pt -0.29", "Se -0.29"], "Bader_charges_e": ["S -0.33"], "one_electron_levels_in_the_gap_eV": {"HSE06": ["0.29: up, filled, 67% on Se, 30% on Pt", "0.76: up, filled, 60% on Se, 39% on Pt", "1.87: up, empty, 56% on Se, 44% on Pt", "0.55: down, filled, 64% on Se, 36% on Pt", "1.74: down, empty, 54% on Se, 44% on Pt"], "r²SCAN+rVV10 with spin–orbit coupling": ["0.25: filled", "0.43: filled", "0.78: filled", "1.18: empty", "1.24: empty"]}, "charge_correction_eV": 0.75, "nearest_atoms": ["S 0.92 -1.60 1.05", "Pt -0.86 -0.55 -0.11", "Pt 2.74 -0.56 -0.08", "Pt 0.93 -3.71 -0.08", "Pt -2.74 2.67 -0.06", "Pt 0.91 2.65 -0.09", "Se 0.92 0.55 -1.38", "Se 2.78 -2.68 -1.39", "Se -2.71 0.55 -1.30", "Se -0.93 -2.82 -1.46", "Se -0.92 3.71 -1.33", "Se -2.69 -1.58 1.23", "Se 2.70 1.56 1.24", "Se 0.90 4.74 1.26", "Se -4.55 1.61 1.26", "Se 2.77 -4.76 1.27", "Se -0.90 -4.77 1.27", "Se 4.59 -1.61 1.25", "Se -2.76 4.77 1.25"], "next_states_found": [{"higher_by_eV": {"HSE06": 0.21}, "net_spin_μB": 3, "structure": "One S lies 0.18 Å inwards from a site of Se, with 3 Pt at 2.36 and 2.40 (×2) Å. A site of Se is empty, and around it Pt–Pt is 3.70 (×2) and 3.76 Å, against 3.69 Å in the perfect sheet. The two sites are 3.70 Å apart, in one plane of atoms."}]}], "run_times": ["r²SCAN+rVV10 single point in our DFT code (36 atoms): 16 s on 4 vCPUs (AMD EPYC).", "r²SCAN+rVV10 rough relaxations of the search, up to eight in turn, in our DFT code, 19 runs (35 atoms): 44 to 1,152 s each on 4 vCPUs (AMD EPYC 9755).", "relaxations with a learned potential, and not DFT (35 atoms): 4 s on one shared H100.", "r²SCAN+rVV10 single point in our DFT code, 7 runs (74 to 75 atoms): 33 to 231 s each on 16 vCPUs (AMD EPYC, AMD EPYC 9755).", "r²SCAN+rVV10 relaxation in our DFT code, 9 runs (74 atoms): 110 to 237 s each on 16 vCPUs (AMD EPYC 9755).", "HSE06 single point in our DFT code (75 atoms): 15 s on one H200.", "HSE06 relaxation in our DFT code, 11 runs (74 atoms): 10 to 28 s each on one H100.", "HSE06 search for a lower electronic state in our DFT code, 6 runs (74 atoms): 26 to 42 s each on one H100.", "r²SCAN+rVV10 search for a lower electronic state in our DFT code, 6 runs (74 atoms): 336 to 1,740 s each on 16 vCPUs (AMD EPYC 9755).", "screened hybrid single point in our DFT code (75 atoms): 23 s on one H200.", "screened hybrid single point with a search for a lower electronic state in our DFT code, 5 runs (74 atoms): 37 to 91 s each on one H100.", "rev-vdW-DF2 single point in our DFT code (75 atoms): 21 s on 16 vCPUs (AMD EPYC).", "rev-vdW-DF2 relaxation with a search for a lower electronic state in our DFT code, 5 runs (74 atoms): 73 to 235 s each on 16 vCPUs (AMD EPYC 9755).", "r²SCAN+rVV10 spin–orbit single point in our DFT code (75 atoms): 12 s on one H100.", "r²SCAN+rVV10 spin–orbit single point with a search for a lower electronic state in our DFT code, 5 runs (74 atoms): 18 to 49 s each on one H100.", "r²SCAN+rVV10 single point in our DFT code (192 atoms): 16 s on one H200.", "r²SCAN+rVV10 relaxation in our DFT code, 5 runs (191 atoms): 22 to 38 s each on one H100."]}